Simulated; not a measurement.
{"series": "A free film of α (corundum, R-3c) Al2O3 with (0001) faces, 8 layers of cations thick, bare", "what_changes": "the strain", "about": "These values are gathered from the members' own records, and the series may have further members that aren't given here. A pair of members is compared in the methods that have both. The methods disagree on it if two put it in opposite orders, each by more than any stated margin, and it's otherwise too close to tell if one is within that margin. Signs are counted likewise. A percentage is null where the mean size is within the margin. Agreement between methods doesn't show that they're right.", "quantities": [{"quantity": "the mean surface energy of its two faces, in J/m²", "methods_and_checks": ["Single points, in VASP unless another code is named, on r²SCAN+rVV10 structures that the learned potential PET-MAD searched, at 0 K with static nuclei. One-shot HSE06 is HSE06's energy and levels on r²SCAN+rVV10's orbitals, without self-consistency. r²SCAN+rVV10's bare surface energies, as means over Wulff shapes, against 17 measured on oxides, nearly all by calorimetry on powders: 28% off on average (our mark is 25%), and 7 are too large in size; the changes between them are 79% off (mark 50%), and 37 of 49 go the right way. This missed our marks. The measurements disagree too: monoclinic ZrO2 has 3.45 J/m² by its heat of solution (Radha et al., 2009), and 1.93 by that of adsorbing water (Drazin and Castro, 2015). r²SCAN+rVV10's shifts of the outer atoms, against 18 from diffraction on TiO2, Al2O3, MgO and ZnO: 64% off on average (our mark is 40%), and 12 are too large in size; 16 of 18 have the right sign. This missed our marks. A search with twice the effort, from another seed, found a lower form, by over 0.02 J/m², in 0 of 40 bare films that keep their phase. The largest gain was 0.00 J/m², or 0% of their mean surface energy. The records give the forms so found, but a film with no such start may have missed as much."], "members": [{"member": "at -2% biaxial strain", "r²SCAN+rVV10": 2.425, "r²SCAN": 2.185, "PBEsol": 2.11, "LDA": 2.286, "one-shot HSE06": 2.008}, {"member": "at its crystal's own lattice", "r²SCAN+rVV10": 2.151, "r²SCAN": 1.918, "PBEsol": 1.853, "LDA": 2.026, "one-shot HSE06": 1.744}, {"member": "at +2% biaxial strain", "r²SCAN+rVV10": 1.897, "r²SCAN": 1.672, "PBEsol": 1.619, "LDA": 1.784, "one-shot HSE06": 1.504}, {"member": "with its lattice free", "r²SCAN+rVV10": 2.114, "r²SCAN": 1.87, "PBEsol": 1.772, "LDA": 2.01, "one-shot HSE06": 1.701}], "agreement": {"margin": 0.02, "all methods": {"on_each_member's_sign": {"agree": 4, "disagree": 0}, "on_each_pair's_order": {"agree": 5, "disagree": 0, "too_close_to_tell": 1}}, "r²SCAN against r²SCAN+rVV10": {"on_each_member's_sign": {"agree": 4, "disagree": 0}, "on_each_pair's_order": {"agree": 6, "disagree": 0}, "mean_difference": -0.235, "mean_absolute_difference_as_percent_of_the_mean_size": 11.0, "mean_absolute_difference_in_changes_between_members_as_percent_of_their_mean_size": 3.9}, "PBEsol against r²SCAN+rVV10": {"on_each_member's_sign": {"agree": 4, "disagree": 0}, "on_each_pair's_order": {"agree": 6, "disagree": 0}, "mean_difference": -0.308, "mean_absolute_difference_as_percent_of_the_mean_size": 14.4, "mean_absolute_difference_in_changes_between_members_as_percent_of_their_mean_size": 12.9}, "LDA against r²SCAN+rVV10": {"on_each_member's_sign": {"agree": 4, "disagree": 0}, "on_each_pair's_order": {"agree": 5, "disagree": 0, "too_close_to_tell": 1}, "mean_difference": -0.12, "mean_absolute_difference_as_percent_of_the_mean_size": 5.6, "mean_absolute_difference_in_changes_between_members_as_percent_of_their_mean_size": 7.2}, "one-shot HSE06 against r²SCAN+rVV10": {"on_each_member's_sign": {"agree": 4, "disagree": 0}, "on_each_pair's_order": {"agree": 6, "disagree": 0}, "mean_difference": -0.407, "mean_absolute_difference_as_percent_of_the_mean_size": 19.0, "mean_absolute_difference_in_changes_between_members_as_percent_of_their_mean_size": 4.8}}}, {"quantity": "the film's energy over the compound's usual crystal, in meV per cation", "methods_and_checks": ["Single points, in VASP unless another code is named, on r²SCAN+rVV10 structures that the learned potential PET-MAD searched, at 0 K with static nuclei. One-shot HSE06 is HSE06's energy and levels on r²SCAN+rVV10's orbitals, without self-consistency. r²SCAN+rVV10's bare surface energies, as means over Wulff shapes, against 17 measured on oxides, nearly all by calorimetry on powders: 28% off on average (our mark is 25%), and 7 are too large in size; the changes between them are 79% off (mark 50%), and 37 of 49 go the right way. This missed our marks. The measurements disagree too: monoclinic ZrO2 has 3.45 J/m² by its heat of solution (Radha et al., 2009), and 1.93 by that of adsorbing water (Drazin and Castro, 2015). r²SCAN+rVV10's shifts of the outer atoms, against 18 from diffraction on TiO2, Al2O3, MgO and ZnO: 64% off on average (our mark is 40%), and 12 are too large in size; 16 of 18 have the right sign. This missed our marks. A search with twice the effort, from another seed, found a lower form, by over 0.02 J/m², in 0 of 40 bare films that keep their phase. The largest gain was 0.00 J/m², or 0% of their mean surface energy. The records give the forms so found, but a film with no such start may have missed as much."], "members": [{"member": "at -2% biaxial strain", "r²SCAN+rVV10": 388.8, "r²SCAN": 357.9, "PBEsol": 357.8, "LDA": 359.9, "one-shot HSE06": 330.7}, {"member": "at its crystal's own lattice", "r²SCAN+rVV10": 327.8, "r²SCAN": 292.4, "PBEsol": 282.4, "LDA": 308.8, "one-shot HSE06": 265.9}, {"member": "at +2% biaxial strain", "r²SCAN+rVV10": 332.4, "r²SCAN": 292.7, "PBEsol": 269.9, "LDA": 319.5, "one-shot HSE06": 267.0}, {"member": "with its lattice free", "r²SCAN+rVV10": 322.3, "r²SCAN": 285.0, "PBEsol": 270.0, "LDA": 306.3, "one-shot HSE06": 259.2}], "agreement": {"margin": 3.0, "all methods": {"on_each_member's_sign": {"agree": 4, "disagree": 0}, "on_each_pair's_order": {"agree": 3, "disagree": 1, "too_close_to_tell": 2}}, "r²SCAN against r²SCAN+rVV10": {"on_each_member's_sign": {"agree": 4, "disagree": 0}, "on_each_pair's_order": {"agree": 5, "disagree": 0, "too_close_to_tell": 1}, "mean_difference": -35.8, "mean_absolute_difference_as_percent_of_the_mean_size": 10.4, "mean_absolute_difference_in_changes_between_members_as_percent_of_their_mean_size": 13.9}, "PBEsol against r²SCAN+rVV10": {"on_each_member's_sign": {"agree": 4, "disagree": 0}, "on_each_pair's_order": {"agree": 4, "disagree": 1, "too_close_to_tell": 1}, "mean_difference": -47.8, "mean_absolute_difference_as_percent_of_the_mean_size": 13.9, "mean_absolute_difference_in_changes_between_members_as_percent_of_their_mean_size": 49.7}, "LDA against r²SCAN+rVV10": {"on_each_member's_sign": {"agree": 4, "disagree": 0}, "on_each_pair's_order": {"agree": 5, "disagree": 0, "too_close_to_tell": 1}, "mean_difference": -19.2, "mean_absolute_difference_as_percent_of_the_mean_size": 5.6, "mean_absolute_difference_in_changes_between_members_as_percent_of_their_mean_size": 25.0}, "one-shot HSE06 against r²SCAN+rVV10": {"on_each_member's_sign": {"agree": 4, "disagree": 0}, "on_each_pair's_order": {"agree": 5, "disagree": 0, "too_close_to_tell": 1}, "mean_difference": -62.1, "mean_absolute_difference_as_percent_of_the_mean_size": 18.1, "mean_absolute_difference_in_changes_between_members_as_percent_of_their_mean_size": 11.3}}}, {"quantity": "the film's gap, in eV", "methods_and_checks": ["Single points, in VASP unless another code is named, on r²SCAN+rVV10 structures that the learned potential PET-MAD searched, at 0 K with static nuclei. One-shot HSE06 is HSE06's energy and levels on r²SCAN+rVV10's orbitals, without self-consistency. The crystals' ionisation energies in HSE06, one-shot or self-consistent, against 9 from photoemission on oxides and GaN: 7% off on average (our mark is 10%), and 3 are too large in size; the changes between them are 71% off (mark 50%), and 24 of 27 go the right way. This missed our marks. A search with twice the effort, from another seed, found a lower form, by over 0.02 J/m², in 0 of 40 bare films that keep their phase. The largest gain was 0.00 J/m², or 0% of their mean surface energy. The records give the forms so found, but a film with no such start may have missed as much. One-shot gaps are wider than self-consistent ones by 10% in TiO2, 32% in CeO2, and within 5% of them in our other compounds that had both."], "members": [{"member": "at -2% biaxial strain", "r²SCAN+rVV10": 5.0, "one-shot HSE06": 5.88}, {"member": "at its crystal's own lattice", "r²SCAN+rVV10": 5.42, "one-shot HSE06": 6.3}, {"member": "at +2% biaxial strain", "r²SCAN+rVV10": 5.63, "one-shot HSE06": 6.5}, {"member": "with its lattice free", "r²SCAN+rVV10": 5.55, "one-shot HSE06": 6.42}], "agreement": {"margin": 0.05, "one-shot HSE06 against r²SCAN+rVV10": {"on_each_member's_sign": {"agree": 4, "disagree": 0}, "on_each_pair's_order": {"agree": 6, "disagree": 0}, "mean_difference": 0.875, "mean_absolute_difference_as_percent_of_the_mean_size": 16.2, "mean_absolute_difference_in_changes_between_members_as_percent_of_their_mean_size": 2.0}}}, {"quantity": "the crystal's ionisation energy through the film's faces, as their mean, in eV", "methods_and_checks": ["Single points, in VASP unless another code is named, on r²SCAN+rVV10 structures that the learned potential PET-MAD searched, at 0 K with static nuclei. One-shot HSE06 is HSE06's energy and levels on r²SCAN+rVV10's orbitals, without self-consistency. The crystals' ionisation energies in HSE06, one-shot or self-consistent, against 9 from photoemission on oxides and GaN: 7% off on average (our mark is 10%), and 3 are too large in size; the changes between them are 71% off (mark 50%), and 24 of 27 go the right way. This missed our marks. A search with twice the effort, from another seed, found a lower form, by over 0.02 J/m², in 0 of 40 bare films that keep their phase. The largest gain was 0.00 J/m², or 0% of their mean surface energy. The records give the forms so found, but a film with no such start may have missed as much. One-shot gaps are wider than self-consistent ones by 10% in TiO2, 32% in CeO2, and within 5% of them in our other compounds that had both."], "members": [{"member": "at -2% biaxial strain", "r²SCAN+rVV10": 6.31, "one-shot HSE06": 7.12}, {"member": "at its crystal's own lattice", "r²SCAN+rVV10": 6.77, "one-shot HSE06": 7.58}, {"member": "at +2% biaxial strain", "r²SCAN+rVV10": 6.93, "one-shot HSE06": 7.74}, {"member": "with its lattice free", "r²SCAN+rVV10": 6.98, "one-shot HSE06": 7.79}], "agreement": {"margin": 0.05, "one-shot HSE06 against r²SCAN+rVV10": {"on_each_member's_sign": {"agree": 4, "disagree": 0}, "on_each_pair's_order": {"agree": 5, "disagree": 0, "too_close_to_tell": 1}, "mean_difference": 0.81, "mean_absolute_difference_as_percent_of_the_mean_size": 12.0, "mean_absolute_difference_in_changes_between_members_as_percent_of_their_mean_size": 0.0}}}, {"quantity": "the mean surface stress, in N/m", "methods_and_checks": ["Single points, in VASP unless another code is named, on r²SCAN+rVV10 structures that the learned potential PET-MAD searched, at 0 K with static nuclei. One-shot HSE06 is HSE06's energy and levels on r²SCAN+rVV10's orbitals, without self-consistency. It hasn't been checked against measurements. A search with twice the effort, from another seed, found a lower form, by over 0.02 J/m², in 0 of 40 bare films that keep their phase. The largest gain was 0.00 J/m², or 0% of their mean surface energy. The records give the forms so found, but a film with no such start may have missed as much."], "members": [{"member": "at -2% biaxial strain", "r²SCAN+rVV10": -4.62}, {"member": "at its crystal's own lattice", "r²SCAN+rVV10": -4.44}, {"member": "at +2% biaxial strain", "r²SCAN+rVV10": -4.31}]}]}